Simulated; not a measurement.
{"formula": "Cu2MnS3", "space_group": "Fdd2", "property": "electric field gradients and quadrupole couplings", "method": {"name": "r²SCAN", "program": "dft", "known_error": "In our tests on 74 crystals, none a known magnet or with a U, 83 quadrupole couplings lay typically 10% from the measured ones, but small ones can be far off, and in four salts with nearly degenerate d orbitals Fe's Mössbauer splittings were mostly 1.6 to 3 times too large."}, "notes": ["The gradients are for atoms at rest. Vzz is the tensor's principal value of largest size. A coupling is the size of eQVzz/h, for the isotope's tabulated quadrupole moment Q (Stone, IAEA, INDC(NDS)-0833, 2021). A site's number counts its element's sites in the structure's order.", "The gradients are those of the magnetic state, whose order, uneven filling of the orbitals or slight distortion can give a site a gradient or an asymmetry that the structure's symmetry forbids. Where it makes a site's atoms differ, the largest is given. An NQR line leaves out the hyperfine field of that order, which would split it.", "The remaining notes are on the crystal's structure and ground state.", "Without a U, r²SCAN can turn an insulating sulfide or selenide with moments into a metal, as r²SCAN did GaV₄S₈ in our tests, though most such metals had no gap in HSE06 either.", "r²SCAN can give a metal moments that are too large, or that the real one lacks, and can choose the wrong order."], "caution": "Some of these results are doubtful; see the notes after them.", "values": {"sites": {"Cu1": {"Vzz_1e21_V_per_m2": -0.63, "asymmetry": 0.93, "Vzz_axis": "at 35° to its shortest bond (to S)", "isotope": "63Cu", "quadrupole_coupling_size_MHz": 3.34, "highest_NQR_line_MHz": 1.9}, "Cu2": {"Vzz_1e21_V_per_m2": -0.35, "asymmetry": 0.21, "Vzz_axis": "along c", "isotope": "63Cu", "quadrupole_coupling_size_MHz": 1.87, "highest_NQR_line_MHz": 0.941}, "Cu3": {"Vzz_1e21_V_per_m2": 0.78, "asymmetry": 0.11, "Vzz_axis": "at 61° to its shortest bond (to S)", "isotope": "63Cu", "quadrupole_coupling_size_MHz": 4.15, "highest_NQR_line_MHz": 2.08}, "Mn": {"Vzz_1e21_V_per_m2": -1.11, "asymmetry": 0.8, "isotope": "55Mn", "quadrupole_coupling_size_MHz": 8.82, "highest_NQR_line_MHz": 2.41}, "S1": {"Vzz_1e21_V_per_m2": -0.63, "asymmetry": 0.85, "isotope": "33S", "quadrupole_coupling_size_MHz": 1.06, "highest_NQR_line_MHz": 0.591}, "S2": {"Vzz_1e21_V_per_m2": -0.47, "asymmetry": 0.56, "isotope": "33S", "quadrupole_coupling_size_MHz": 0.786, "highest_NQR_line_MHz": 0.414}, "S3": {"Vzz_1e21_V_per_m2": -0.64, "asymmetry": 0.47, "isotope": "33S", "quadrupole_coupling_size_MHz": 1.07, "highest_NQR_line_MHz": 0.554}}}, "structure": {"cell": {"a": 7.442, "b": 22.274, "c": 10.544}, "sites": [["Cu", "8a", 0, 0, 0], ["Cu", "8a", 0, 0, 0.4983], ["Cu", "16b", 0.0039, 0.1669, 0.4967], ["Mn", "16b", 0.004, 0.3321, 0.4978], ["S", "16b", -0.0046, 0.4178, 0.372], ["S", "16b", 0.0004, 0.2508, 0.8711], ["S", "16b", -0.0018, 0.0832, 0.3747]], "relaxed_in": "r²SCAN", "starting_structure": "a calculated one from the Alexandria database"}, "ground_state": {"method": "r²SCAN", "program": "dft", "energy_above_hull_meV_per_atom": 16, "magnetic_order": "ferrimagnetic"}, "notes_on_the_results": {"notes": ["At Cu1, a coarser mesh of k-points changes the gradient by 12%.", "At Cu2, a coarser mesh of k-points changes the gradient by 21%.", "At Cu3, a coarser mesh of k-points changes the gradient by 8%.", "By Löwdin's projections, Cu1's d orbitals hold 9.63 electrons, and dxy + dx²−y² − (dxz + dyz)/2 − dz² is 0.00, with z along the axis of Vzz; Cu2's d orbitals hold 9.61 electrons, and dxy + dx²−y² − (dxz + dyz)/2 − dz² is −0.01, with z along the axis of Vzz; Cu3's d orbitals hold 9.62 electrons, and dxy + dx²−y² − (dxz + dyz)/2 − dz² is 0.00, with z along the axis of Vzz. These counts move charge from anions to cations, so they compare only between sites with like neighbours, and to about 0.03 electron. A positive imbalance makes Vzz more positive, but uneven p orbitals, which aren't counted, often outweigh it.", "At Mn, S1, S2 and S3, a coarser mesh of k-points may change the gradient by up to a quarter, or by 0.04 × 10²¹ V/m² where it is small.", "Where the asymmetry is near 1, Vzz's sign and axis say little."]}, "run_times": {"this_property": ["r²SCAN single point with electric field gradients, 2 runs (24 atoms, spin-polarised): 3.5 min (240 k-points) and 5.0 min (432 k-points) on 16 vCPUs (AMD EPYC).", "r²SCAN single point (24 atoms, 240 k-points, spin-polarised): 3.9 min on 16 vCPUs (AMD EPYC).", "Together these used 3.3 vCPU-hours."]}}